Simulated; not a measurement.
{"subject": "A step of wet etching: the Ge–Ge bond of GeH₂(GeH₃)–GeH₃, attacked in water by HO₂⁻, keeping its O–O bond, with 3 further water molecules", "context": "The cluster is a free molecule that stands for one site of germanium, with no lattice to hold it. The etchant is met in the SC-1 clean. Clusters and etchants are crossed systematically, so this needn't be a workable etch, and one step's rate isn't a film's etch rate.", "cluster_smiles": "[GeH3][GeH2:1][GeH3:2]", "etchant_smiles": "[O-:3]O", "numbered_atoms": "1 is the centre, 2 leaves it, and 3 or an atom like it attacks. Protons on N, O, S and halogens are free to move, so the names are of the starting forms.", "total_charge": -1, "method": {"search": "A learned potential (OrbMol-v2), with a correction for the solvent that we fitted to DFT, searched at random for the complexes, intermediates and saddles, with protons passing directly or by way of the other molecules. It kept only paths on which the named etchant breaks the named bond, though a water may bind the centre too, and which leave the cluster's other bonds whole. So an attack by another of the molecules, on another bond or on a capping group may be faster. Most of that search ran on a quicker network that we taught to copy the potential, which then refined the lowest. All structures are closed shells, so no path by way of radicals, or of the solid's own electrons and holes, was searched.", "structures_and_vibrations": "B3LYP-D4 in PySCF, in a C-PCM continuum of water with SMD's radii (but at least 2 Å for metals), then converged the lowest candidates, followed each saddle downhill to both its ends by relaxations in short steps, and gave the vibrations, by differences of its forces. Its basis is def2-SVP on H to F, and def2-TZVP on heavier atoms without the main groups' f functions, with diffuse functions on N, chalcogens and halogens. Every structure, vibration and energy here is from DFT or beyond. ", "energies": "Final energies are single points by PySCF, in the def2-TZVPD basis with density fitting, in SMD's continuum of water at 25 °C, with SMD18's radii for Br and I and at least 2 Å for each metal. Elements past Kr have def2's scalar-relativistic core potentials, and there is no other relativity, no spin–orbit coupling and no counterpoise correction. The second continuum is C-PCM, with 1.2 times the van der Waals radii (1.32 Å for H, and at least 2.4 Å for metals) and no surface tensions. The values in a vacuum are on the same structures. There most ions with two or more negative charges don't bind their last electrons, which only the basis holds in. CCSD(T) is a composite estimate of its basis limit in a vacuum, with ωB97M-V's solvation energy added: Hartree–Fock in quadruple zeta, MP2's correlation extrapolated from triple and quadruple zeta (both by PySCF), and Psi4's DLPNO-CCSD(T) less its local MP2 in triple zeta, with its normal cut-offs, but for a tight one on pairs and looser ones on triples. The bases are jun-cc-pV(n+d)Z for H, B to F and Al to Cl, cc-pwCVnZ for the d block, and aug-cc-pwCVnZ less its highest diffuse shell for the heavier p block, with core potentials from Cu on. The d block's outer cores and the heavier p block's d shells are correlated, and other cores are frozen. On 14 small reactions of ours, the local approximation was 0.014 eV (0.6% of their mean size) from canonical CCSD(T) on average, and at most 0.04 eV (3%), and bound every complex a little too weakly.", "charges_and_bond_orders": "Charges, Wiberg's bond orders (both in intrinsic atomic orbitals) and frontier levels are ωB97M-V's in SMD. Atoms are numbered by their lines in that point's own structure, and angles are in degrees.", "free_energies": "A free energy adds to each method's energy the zero-point and thermal terms of a rigid rotor and harmonic oscillator, with Grimme's free-rotor entropy for soft modes, at 1 mol/L. Each state is the lowest arrangement that was found for it, with no symmetry number or entropy of conformers, so values are for one bond. Changes of conformer and of hydrogen bonds, the moves of protons away from an intermediate's centre or within the reactants' and products' complexes, and a metal's uptake of water are all taken to be fast.", "barriers_and_rates": "The barrier is the largest rise in free energy along the path, from the separate reactants, their complex, or any intermediate that is reached before that rise's top. B3LYP-D4, with estimated thermal terms, judges which minima off the path are so reached. But where such a minimum seemed deep enough to raise the barrier, and its way in lay within about 30 kJ/mol of that top, ωB97M-V at 25 °C settles it for all methods. Every method's barrier is along the path that is lowest by ωB97M-V, which needn't be its own lowest. Rates are Eyring's, with no tunnelling or recrossing. The continuum is that of pure water at 25 °C at every temperature, which is a rough stand-in for a hot or concentrated bath, and its own entropy is counted in the energy. Bringing molecules together costs a gas's entropy here, so a barrier from the separate reactants probably grows too fast with temperature, by roughly 15 kJ/mol in 100 K, and these rates give no reliable activation energy."}, "known_errors": "These calculations missed their check against measurements, in every method. On 31 measured rates of molecules in water, ωB97M-V's barriers are 13 kJ/mol (17%) off on average, which is over a hundredfold in rate. It orders 49 of 53 clearly different pairs of molecules' rates rightly, but its differences are about as far off as the measured ones are large. Against 19 etch rates of Si, Ge and their compounds, each taken as one site's barrier, it's 27 kJ/mol (30%) off, and orders only 16 of 21 clear pairs rightly, so it doesn't predict selectivities. Its 22 activation energies are 30 kJ/mol (51%) too low on average. No molecule tested an oxidation, fluoride's attack on Si, or any bond of Si or Ge but Si–O, and nothing tested HfO₂, ZrO₂, a low-k film or any III–V compound but AlN. For bonds of Ge, ωB97M-V rightly makes SiGe slower than Si in TMAH, but with a barrier 40 kJ/mol (46%) too high. That of Ge in H₂O₂ is 57 (83%) too high, which wrongly makes it slower than Si there, though it really etches far faster. In our own tests, three new searches in place of the one, with an earlier and less thorough way of following them up, moved 102 barriers by 4 kJ/mol (6%) on average, 13 of them by over 10, and by at most 26. Converging and vibrating the structures again in a triple-zeta basis on every atom moved 21 smaller cases' barriers by 1.2 kJ/mol (1.4%) on average, and by at most 4. The forces leave out the grid's response. Adding it, on a finer grid, moved 34 structures' free energies by 0.3 kJ/mol on average (0.4% of a typical barrier), and by at most 3.", "separate_reactants": {"about": "The zero of every level is the cluster alone at 1 mol/L, and the etchant together with its waters at 1 mol/L, each in the continuum. The etchant's waters are arranged as in a further search, for forms with fewer hydrogen bonds, whose softer vibrations lower the free energy. ", "cluster": {"centre": "Ge2", "centre's_charge": 0.15, "centre's_neighbours": [{"atoms": "Ge2–Ge3", "group": "GeH₃, which leaves", "length_ang": 2.437, "bond_order": 0.99, "charge": 0.28}, {"atoms": "Ge2–Ge1", "group": "GeH₃", "length_ang": 2.437, "bond_order": 0.99, "charge": 0.28, "angle_from_the_leaving_atom": 111}, {"atoms": "Ge2–H7", "group": "H", "length_ang": 1.546, "bond_order": 0.97, "charge": -0.08, "angle_from_the_leaving_atom": 110}, {"atoms": "Ge2–H8", "group": "H", "length_ang": 1.546, "bond_order": 0.97, "charge": -0.08, "angle_from_the_leaving_atom": 110}], "highest_filled_eV": -9.348, "lowest_empty_eV": 1.337}, "etchant_with_its_waters": {"molecules": "HO₂⁻ + 3 H₂O", "highest_filled_eV": -8.871, "imaginary_modes_counted_as_real_per_cm": ["54i"]}}, "mechanism": "direct: no adduct of the new group was found to lie on the path", "lowest_path_found": [{"point": "the reactants' complex", "molecules": "Ge₃H₈ + HO₂⁻ + 3 H₂O", "free_energy_at_25_C_kJ_per_mol": {"ωB97M-V": 31.4, "PBE0-D3(BJ)": 32.2, "r²SCAN-D4": 31.4, "LC-ωPBE-D3(BJ)": 32.9, "ωB97M-V in C-PCM": 42.2}, "energy_without_thermal_terms_by_ωB97M-V_kJ_per_mol": -26.9, "centre": "Ge2", "centre's_charge": 0.14, "centre's_neighbours": [{"atoms": "Ge2–Ge3", "group": "GeH₃, which leaves", "length_ang": 2.436, "bond_order": 1.0, "charge": 0.27}, {"atoms": "Ge2–Ge1", "group": "GeH₃", "length_ang": 2.436, "bond_order": 0.99, "charge": 0.28, "angle_from_the_leaving_atom": 115}, {"atoms": "Ge2–H12", "group": "H", "length_ang": 1.547, "bond_order": 0.96, "charge": -0.08, "angle_from_the_leaving_atom": 110}, {"atoms": "Ge2–H13", "group": "H", "length_ang": 1.548, "bond_order": 0.97, "charge": -0.08, "angle_from_the_leaving_atom": 108}], "imaginary_modes_counted_as_real_per_cm": ["45i"]}, {"point": "held point 1", "what": "No lower saddle was found for this part, in which Ge2–O4 forms and Ge2–Ge3 breaks. In its place this is the structure relaxed with Ge2–Ge3 held apart, from which DFT falls to the bonded side when it's let go.", "force_left_on_that_bond_eV_per_ang": 0.14, "free_energy_at_25_C_kJ_per_mol": {"ωB97M-V": 106.6, "PBE0-D3(BJ)": 115.8, "r²SCAN-D4": 110.0, "LC-ωPBE-D3(BJ)": 129.4, "ωB97M-V in C-PCM": 106.6}, "energy_without_thermal_terms_by_ωB97M-V_kJ_per_mol": 42.1, "centre": "Ge2", "centre's_charge": 0.63, "centre's_neighbours": [{"atoms": "Ge2–Ge3", "group": "GeH₃, which leaves", "length_ang": 3.995, "bond_order": 0.07, "charge": -0.46}, {"atoms": "Ge2–Ge1", "group": "GeH₃", "length_ang": 2.435, "bond_order": 0.97, "charge": 0.27, "angle_from_the_leaving_atom": 72}, {"atoms": "Ge2–O4", "group": "O(O)", "length_ang": 1.886, "bond_order": 0.64, "charge": -0.5, "hydrogen_bonds_accepted": 1, "angle_from_the_leaving_atom": 173}, {"atoms": "Ge2–H12", "group": "H", "length_ang": 1.537, "bond_order": 0.94, "charge": -0.09, "angle_from_the_leaving_atom": 77}, {"atoms": "Ge2–H13", "group": "H", "length_ang": 1.539, "bond_order": 0.94, "charge": -0.08, "angle_from_the_leaving_atom": 82}], "other_imaginary_modes_counted_as_real_per_cm": ["113i", "27i"]}, {"point": "intermediate 1", "what": "an intermediate with the bond broken and a new group on the centre", "molecules": "Ge₂H₆O₂ + GeH₃⁻ + 3 H₂O", "free_energy_at_25_C_kJ_per_mol": {"ωB97M-V": 101.4, "PBE0-D3(BJ)": 107.5, "r²SCAN-D4": 101.2, "LC-ωPBE-D3(BJ)": 123.3, "ωB97M-V in C-PCM": 98.2}, "energy_without_thermal_terms_by_ωB97M-V_kJ_per_mol": 33.5, "centre": "Ge2", "centre's_charge": 0.68, "centre's_neighbours": [{"atoms": "Ge2–Ge3", "group": "GeH₃, which leaves", "length_ang": 4.767, "bond_order": 0, "charge": -0.37}, {"atoms": "Ge2–Ge1", "group": "GeH₃", "length_ang": 2.435, "bond_order": 0.97, "charge": 0.26, "angle_from_the_leaving_atom": 60}, {"atoms": "Ge2–O4", "group": "O(O)", "length_ang": 1.871, "bond_order": 0.66, "charge": -0.49, "hydrogen_bonds_accepted": 1, "angle_from_the_leaving_atom": 50}, {"atoms": "Ge2–H12", "group": "H", "length_ang": 1.54, "bond_order": 0.95, "charge": -0.08, "angle_from_the_leaving_atom": 123}, {"atoms": "Ge2–H13", "group": "H", "length_ang": 1.54, "bond_order": 0.94, "charge": -0.09, "angle_from_the_leaving_atom": 122}]}, {"point": "saddle 1", "what": "Between the two ends of its descents, H17 moves from O5 to Ge3.", "unstable_mode_per_cm": "1264i", "that_mode_mostly_changes": ["O5–H17", "Ge3–H17"], "free_energy_at_25_C_kJ_per_mol": {"ωB97M-V": 119.0, "PBE0-D3(BJ)": 118.9, "r²SCAN-D4": 104.4, "LC-ωPBE-D3(BJ)": 130.9, "ωB97M-V in C-PCM": 112.2}, "energy_without_thermal_terms_by_ωB97M-V_kJ_per_mol": 66.1, "centre": "Ge2", "centre's_charge": 0.69, "centre's_neighbours": [{"atoms": "Ge2–Ge3", "group": "GeH₄, which leaves", "length_ang": 4.682, "bond_order": 0, "charge": -0.06}, {"atoms": "Ge2–Ge1", "group": "GeH₃", "length_ang": 2.435, "bond_order": 0.97, "charge": 0.25, "angle_from_the_leaving_atom": 60}, {"atoms": "Ge2–O4", "group": "O(O)", "length_ang": 1.852, "bond_order": 0.68, "charge": -0.52, "hydrogen_bonds_accepted": 2, "angle_from_the_leaving_atom": 50}, {"atoms": "Ge2–H12", "group": "H", "length_ang": 1.542, "bond_order": 0.94, "charge": -0.09, "angle_from_the_leaving_atom": 125}, {"atoms": "Ge2–H13", "group": "H", "length_ang": 1.542, "bond_order": 0.94, "charge": -0.1, "angle_from_the_leaving_atom": 120}], "other_changing_bonds": [{"atoms": "Ge3–H17", "length_ang": 1.782, "bond_order": 0.62}, {"atoms": "O5–H17", "length_ang": 1.319, "bond_order": 0.33}]}, {"point": "the products' complex", "molecules": "Ge₂H₅O₂⁻ + GeH₄ + 3 H₂O", "free_energy_at_25_C_kJ_per_mol": {"ωB97M-V": 48.6, "PBE0-D3(BJ)": 62.3, "r²SCAN-D4": 49.1, "LC-ωPBE-D3(BJ)": 53.5, "ωB97M-V in C-PCM": 57.0}, "energy_without_thermal_terms_by_ωB97M-V_kJ_per_mol": -3.2, "centre": "Ge2", "centre's_charge": 0.69, "centre's_neighbours": [{"atoms": "Ge2–Ge3", "group": "GeH₄, which leaves", "length_ang": 4.213, "bond_order": 0, "charge": 0.38}, {"atoms": "Ge2–Ge1", "group": "GeH₃", "length_ang": 2.437, "bond_order": 0.96, "charge": 0.23}, {"atoms": "Ge2–O4", "group": "O(O)", "length_ang": 1.838, "bond_order": 0.72, "charge": -0.58, "hydrogen_bonds_accepted": 0}, {"atoms": "Ge2–H12", "group": "H", "length_ang": 1.542, "bond_order": 0.93, "charge": -0.11}, {"atoms": "Ge2–H13", "group": "H", "length_ang": 1.545, "bond_order": 0.94, "charge": -0.1}]}], "barrier": {"at_25_C_kJ_per_mol": {"ωB97M-V": 119.0, "PBE0-D3(BJ)": 118.9, "r²SCAN-D4": 110.0, "LC-ωPBE-D3(BJ)": 130.9, "ωB97M-V in C-PCM": 112.2}, "range_over_the_methods_kJ_per_mol": 20.9, "that_range_as_percent_of_ωB97M-V's_barrier": 18, "by_ωB97M-V_it_runs": "from the separate reactants to saddle 1", "its_parts_by_ωB97M-V_kJ_per_mol": {"energy_in_a_vacuum": 8.0, "the_continuum": 58.1, "zero_point_energy": -4.9, "thermal_enthalpy": -2.7, "minus_T_times_entropy": 60.4}, "the_same_rise_by_the_structures'_B3LYP-D4_kJ_per_mol": 120.6}, "rates": [{"celsius": 25, "barrier_by_ωB97M-V_kJ_per_mol": 119.0, "log10_of_the_rate_per_second_with_1_mol_per_L_of_etchant": {"ωB97M-V": -8.1, "PBE0-D3(BJ)": -8.0, "r²SCAN-D4": -6.5, "LC-ωPBE-D3(BJ)": -10.1, "ωB97M-V in C-PCM": -6.9}, "log10_of_the_dilute_rate_constant_from_the_separate_reactants_by_ωB97M-V_L_per_mol_s": -8.1}, {"celsius": 80, "barrier_by_ωB97M-V_kJ_per_mol": 129.9, "log10_of_the_rate_per_second_with_1_mol_per_L_of_etchant": {"ωB97M-V": -6.3, "PBE0-D3(BJ)": -6.3, "r²SCAN-D4": -5.0, "LC-ωPBE-D3(BJ)": -8.1, "ωB97M-V in C-PCM": -5.3}}], "another_path": {"mechanism": "associative: the centre takes a new group, and the bond breaks afterwards", "points": ["the reactants' complex", {"point": "saddle 2", "what": "Between the two ends of its descents, Ge2–O4 forms.", "unstable_mode_per_cm": "64i", "that_mode_mostly_changes": ["Ge2–O4"], "free_energy_at_25_C_kJ_per_mol": {"ωB97M-V": 97.1, "PBE0-D3(BJ)": 101.6, "r²SCAN-D4": 100.5, "LC-ωPBE-D3(BJ)": 108.3, "ωB97M-V in C-PCM": 109.0}, "energy_without_thermal_terms_by_ωB97M-V_kJ_per_mol": 30.5, "centre": "Ge2", "centre's_charge": 0.29, "centre's_neighbours": [{"atoms": "Ge2–Ge3", "group": "GeH₃, which leaves", "length_ang": 2.515, "bond_order": 0.87, "charge": 0.12}, {"atoms": "Ge2–Ge1", "group": "GeH₃", "length_ang": 2.437, "bond_order": 0.97, "charge": 0.26, "angle_from_the_leaving_atom": 100}, {"atoms": "Ge2–O4", "group": "O(O)", "length_ang": 2.404, "bond_order": 0.18, "charge": -0.73, "hydrogen_bonds_accepted": 0, "angle_from_the_leaving_atom": 175}, {"atoms": "Ge2–H12", "group": "H", "length_ang": 1.54, "bond_order": 0.94, "charge": -0.1, "angle_from_the_leaving_atom": 99}, {"atoms": "Ge2–H13", "group": "H", "length_ang": 1.546, "bond_order": 0.93, "charge": -0.1, "angle_from_the_leaving_atom": 100}]}, {"point": "intermediate 2", "what": "an adduct", "molecules": "Ge₃H₉O₂⁻ + 3 H₂O", "free_energy_at_25_C_kJ_per_mol": {"ωB97M-V": 92.8, "PBE0-D3(BJ)": 95.7, "r²SCAN-D4": 93.5, "LC-ωPBE-D3(BJ)": 105.9, "ωB97M-V in C-PCM": 97.1}, "energy_without_thermal_terms_by_ωB97M-V_kJ_per_mol": 29.4, "centre": "Ge2", "centre's_charge": 0.34, "centre's_neighbours": [{"atoms": "Ge2–Ge3", "group": "GeH₃, which leaves", "length_ang": 2.56, "bond_order": 0.81, "charge": 0.07}, {"atoms": "Ge2–Ge1", "group": "GeH₃", "length_ang": 2.444, "bond_order": 0.96, "charge": 0.24, "angle_from_the_leaving_atom": 97}, {"atoms": "Ge2–O4", "group": "O(O)", "length_ang": 2.224, "bond_order": 0.26, "charge": -0.68, "hydrogen_bonds_accepted": 0, "angle_from_the_leaving_atom": 175}, {"atoms": "Ge2–H12", "group": "H", "length_ang": 1.544, "bond_order": 0.93, "charge": -0.11, "angle_from_the_leaving_atom": 95}, {"atoms": "Ge2–H13", "group": "H", "length_ang": 1.55, "bond_order": 0.92, "charge": -0.11, "angle_from_the_leaving_atom": 97}]}, {"point": "held point 2", "what": "No lower saddle was found for this part, in which Ge2–Ge3 breaks. In its place this is the structure relaxed with Ge2–Ge3 held apart, from which DFT falls to the bonded side when it's let go.", "force_left_on_that_bond_eV_per_ang": 0.12, "free_energy_at_25_C_kJ_per_mol": {"ωB97M-V": 110.8, "PBE0-D3(BJ)": 119.8, "r²SCAN-D4": 116.0, "LC-ωPBE-D3(BJ)": 134.1, "ωB97M-V in C-PCM": 107.6}, "energy_without_thermal_terms_by_ωB97M-V_kJ_per_mol": 47.0, "centre": "Ge2", "centre's_charge": 0.66, "centre's_neighbours": [{"atoms": "Ge2–Ge3", "group": "GeH₃, which leaves", "length_ang": 3.996, "bond_order": 0.06, "charge": -0.43}, {"atoms": "Ge2–Ge1", "group": "GeH₃", "length_ang": 2.437, "bond_order": 0.97, "charge": 0.25, "angle_from_the_leaving_atom": 72}, {"atoms": "Ge2–O4", "group": "O(O)", "length_ang": 1.874, "bond_order": 0.66, "charge": -0.54, "hydrogen_bonds_accepted": 0, "angle_from_the_leaving_atom": 171}, {"atoms": "Ge2–H12", "group": "H", "length_ang": 1.537, "bond_order": 0.94, "charge": -0.1, "angle_from_the_leaving_atom": 68}, {"atoms": "Ge2–H13", "group": "H", "length_ang": 1.54, "bond_order": 0.95, "charge": -0.08, "angle_from_the_leaving_atom": 89}], "other_imaginary_modes_counted_as_real_per_cm": ["41i"]}, "intermediate 1", "saddle 1", "the products' complex"], "barrier_at_25_C_kJ_per_mol": {"ωB97M-V": 119.0, "PBE0-D3(BJ)": 119.8, "r²SCAN-D4": 116.0, "LC-ωPBE-D3(BJ)": 134.1, "ωB97M-V in C-PCM": 112.2}}, "net_reaction": {"about": "That bond's reaction with the neutral reagent, between separate molecules in the continuum with no explicit water, each at 1 mol/L but for water, which is pure. Against eight measured equilibria, ωB97M-V's net reactions are 28 kJ/mol (109%) too favourable for the four in which HF replaces a borate's OH, and 6 (47%) off on average for the rest.", "smiles": "OO + [GeH3][GeH2][GeH3] >> O[O][GeH2][GeH3] + [GeH4]", "free_energy_at_25_C_kJ_per_mol": {"ωB97M-V": 14.4, "PBE0-D3(BJ)": 27.7, "r²SCAN-D4": 14.4, "LC-ωPBE-D3(BJ)": 20.9, "CCSD(T)": 19.1, "ωB97M-V in C-PCM": 16.7}, "energy_without_thermal_terms_by_ωB97M-V_kJ_per_mol": 21.8}, "starts_in_the_search": 8975, "doubts": ["Some of these results are doubtful; see the notes after them."], "series": ["Ge–GeH₃, with H or GeH₃ on the centre, in which what changes is the number of GeH₃ groups on the centre", "Ge(GeH₃)–GeH₃, with H or OH on the centre, in which what changes is the number of OH groups on the centre", "Ge(GeH₃)–GeH₃, with H or F on the centre, in which what changes is the number of F groups on the centre", "MH₂ with two M′H₃ groups, one of which leaves, in which what changes is the elements M and M′", "GeH₂(GeH₃)–GeH₃ with each etchant"], "structures_ang": {"the separate cluster": ["Ge 0.078 -1.775 1.013", "Ge -0.942 0.286 0.205", "Ge 0.616 1.564 -1.163", "H 1.325 -1.458 1.865", "H -0.905 -2.591 1.881", "H 0.518 -2.656 -0.175", "H -2.202 -0.053 -0.624", "H -1.400 1.145 1.406", "H -0.028 2.865 -1.689", "H 1.074 0.728 -2.376", "H 1.867 1.945 -0.344"], "the reactants' complex": ["Ge -1.144 -2.070 -1.193", "Ge 1.171 -1.499 -1.690", "Ge 2.435 -0.616 0.195", "O -0.878 1.225 0.591", "O -2.330 1.365 0.475", "O -0.621 -0.616 2.450", "O 0.006 2.238 -1.671", "O -0.180 3.241 2.139", "H -2.077 -0.852 -1.355", "H -1.644 -3.165 -2.163", "H -1.295 -2.613 0.243", "H 1.198 -0.483 -2.858", "H 1.888 -2.773 -2.198", "H 3.919 -0.454 -0.208", "H 2.373 -1.597 1.384", "H 1.913 0.754 0.658", "H -2.570 0.610 -0.090", "H -0.698 -1.464 1.989", "H -0.707 0.074 1.720", "H 0.302 1.494 -2.215", "H -0.318 1.819 -0.813", "H -0.460 2.465 1.560", "H -0.279 2.918 3.047"], "held point 1": ["Ge -0.115 1.956 -0.698", "Ge -1.116 -0.264 -0.652", "Ge -3.209 2.111 1.786", "O 0.057 -1.232 -1.766", "O -0.201 -2.655 -1.647", "O 2.191 -0.688 1.220", "O 2.665 -0.488 -1.470", "O 1.180 -3.172 0.603", "H 0.569 2.228 0.653", "H -1.184 3.027 -0.967", "H 0.944 2.011 -1.819", "H -1.053 -1.014 0.688", "H -2.495 -0.428 -1.316", "H -4.005 3.305 1.065", "H -2.180 3.104 2.520", "H -4.212 2.052 3.041", "H 0.332 -2.899 -0.836", "H 1.470 -0.070 1.415", "H 2.432 -0.501 0.279", "H 1.740 -0.791 -1.650", "H 2.687 0.425 -1.795", "H 1.963 -3.725 0.458", "H 1.538 -2.294 0.889"], "intermediate 1": ["Ge -2.600 -0.572 1.899", "Ge -1.278 -2.380 0.944", "Ge -0.485 2.132 -0.373", "O 0.036 -1.669 -0.182", "O -0.605 -1.005 -1.299", "O 2.956 1.124 -1.288", "O 1.940 -0.064 1.012", "O 1.689 -0.754 -2.980", "H -3.544 -1.181 2.956", "H -1.672 0.451 2.574", "H -3.437 0.117 0.809", "H -0.369 -3.126 1.939", "H -2.063 -3.357 0.049", "H 0.194 2.292 1.072", "H -1.501 3.350 -0.184", "H 0.638 2.995 -1.128", "H -0.652 -0.028 -1.003", "H 1.430 0.704 1.322", "H 2.365 1.892 -1.374", "H 1.256 -0.641 0.593", "H 2.662 0.701 -0.444", "H 0.861 -0.888 -2.473", "H 2.179 -0.093 -2.442"], "saddle 1": ["Ge -2.287 -0.760 2.179", "Ge -0.861 -2.356 1.018", "Ge -0.761 2.180 -0.137", "O 0.257 -1.447 -0.145", "O -0.581 -0.754 -1.122", "O 3.278 0.691 -1.568", "O 2.124 0.195 0.960", "O 1.184 -0.389 -3.082", "H -1.429 0.385 2.749", "H -3.345 -0.180 1.225", "H -3.001 -1.481 3.341", "H 0.171 -3.069 1.915", "H -1.627 -3.364 0.138", "H -2.115 2.746 0.423", "H -0.390 3.287 -1.190", "H 0.216 2.566 1.036", "H -0.687 0.485 -0.683", "H 1.410 -0.383 0.588", "H 2.935 0.560 -0.657", "H 1.660 1.012 1.204", "H 2.560 0.333 -2.140", "H 0.489 -0.527 -2.371", "H 0.799 0.268 -3.681"], "the products' complex": ["Ge 0.396 -1.010 2.462", "Ge -1.293 0.420 1.440", "Ge -0.806 -2.838 -1.186", "O -0.501 1.856 0.610", "O 0.321 1.323 -0.490", "O 2.745 1.157 0.515", "O 1.061 3.559 -1.691", "O -1.385 0.911 -2.461", "H 1.401 -1.544 1.426", "H -0.298 -2.208 3.141", "H 1.165 -0.215 3.537", "H -2.146 -0.293 0.372", "H -2.193 1.125 2.479", "H -0.464 -4.153 -1.913", "H -1.093 -3.133 0.295", "H -2.052 -2.212 -1.837", "H 0.377 -1.865 -1.299", "H 1.808 1.187 0.145", "H 2.834 0.266 0.882", "H 1.808 3.896 -1.176", "H 0.790 2.711 -1.222", "H -1.733 0.016 -2.334", "H -0.742 1.043 -1.697"], "saddle 2": ["Ge 1.041 -1.186 1.959", "Ge 0.508 1.031 1.098", "Ge -1.792 1.341 2.067", "O 2.722 0.940 0.164", "O 2.895 -0.276 -0.652", "O -1.847 -1.576 -0.530", "O -1.149 -0.172 -2.798", "O 1.536 0.350 -3.016", "H 0.674 -2.293 0.940", "H 0.209 -1.481 3.232", "H 2.529 -1.366 2.322", "H 0.147 1.148 -0.395", "H 1.224 2.253 1.717", "H -1.867 1.269 3.621", "H -2.809 0.249 1.600", "H -2.500 2.681 1.704", "H 2.398 -0.064 -1.475", "H -1.043 -1.967 -0.148", "H -2.166 -0.971 0.162", "H -1.475 -0.710 -3.535", "H -1.398 -0.677 -1.985", "H 0.568 0.166 -2.929", "H 1.595 1.311 -3.122"], "intermediate 2": ["Ge 0.923 -1.241 2.009", "Ge 0.434 1.015 1.205", "Ge -2.000 1.117 1.993", "O 2.553 1.121 0.539", "O 2.873 -0.017 -0.330", "O -1.736 -1.503 -0.800", "O -0.914 0.105 -2.882", "O 1.761 0.702 -2.771", "H 0.589 -2.315 0.944", "H 0.046 -1.577 3.241", "H 2.397 -1.449 2.420", "H 0.102 1.208 -0.290", "H 0.929 2.252 1.997", "H -2.248 0.926 3.524", "H -2.927 0.016 1.367", "H -2.779 2.433 1.666", "H 2.465 0.234 -1.193", "H -2.124 -0.963 -0.089", "H -0.955 -1.908 -0.388", "H -1.209 -0.476 -2.139", "H -1.175 -0.366 -3.688", "H 2.188 0.234 -3.504", "H 0.805 0.454 -2.831"], "held point 2": ["Ge 1.029 -0.911 2.330", "Ge 1.310 0.989 0.831", "Ge -2.412 1.129 2.279", "O 2.938 0.741 -0.064", "O 2.887 -0.543 -0.746", "O -1.747 -1.230 -0.638", "O -0.852 0.040 -2.897", "O 1.855 0.142 -3.121", "H 0.811 -0.428 3.775", "H 2.310 -1.771 2.283", "H -0.166 -1.784 1.905", "H 0.267 1.118 -0.291", "H 1.596 2.342 1.508", "H -2.811 -0.152 3.162", "H -3.053 0.502 0.934", "H -3.763 1.925 2.635", "H 2.520 -0.292 -1.643", "H -1.007 -1.554 -0.099", "H -2.206 -0.593 -0.051", "H -1.270 -0.429 -3.635", "H -1.170 -0.424 -2.082", "H 0.866 0.117 -3.046", "H 2.069 1.065 -3.327"]}, "notes_on_the_results": {"doubts": ["For held point 1: a further imaginary mode of 113i cm⁻¹ remained, though it was pushed along that mode and relaxed again."]}, "run_times": ["search by a learned potential (OrbMol-v2) plus a model of solvation, 3 runs (11 to 23 atoms): 83 to 2,246 s each on 16 vCPUs (AMD EPYC).", "convergence of saddles, with the descents to their ends, by B3LYP-D4 in C-PCM water, in PySCF, 5 runs (23 atoms): 484 to 982 s each on 8 vCPUs (AMD EPYC, Intel Xeon).", "relaxation of the lowest candidates by B3LYP-D4 in C-PCM water, in PySCF, 5 runs (23 atoms): 74 to 531 s each on 8 vCPUs (AMD EPYC, Intel Xeon).", "vibrations by B3LYP-D4 in C-PCM water, in PySCF, 8 runs (23 atoms): 607 to 922 s each on 16 vCPUs (AMD EPYC, Intel Xeon).", "def2-TZVPD single points in PySCF, in four functionals in SMD water, and in ωB97M-V also in C-PCM and a vacuum, 14 runs (4 to 23 atoms): 22 to 1,263 s each on 4 vCPUs (AMD EPYC, Intel Xeon).", "relaxation of the lowest candidates by B3LYP-D4 in C-PCM water, in PySCF, 5 runs (4 to 12 atoms): 19 to 139 s each on 4 vCPUs (AMD EPYC, Intel Xeon).", "vibrations by B3LYP-D4 in C-PCM water, in PySCF, 5 runs (4 to 12 atoms): 13 to 227 s each on 4 vCPUs (AMD EPYC).", "search by a learned potential (OrbMol-v2) plus a model of solvation, 3 runs (4 to 10 atoms): 15 to 199 s each on 4 vCPUs (AMD EPYC)."]}